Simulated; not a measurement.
{"formula": "Gd2Au2Sn", "space_group": "P4/mbm", "property": "relaxed structure and formation energy", "method": {"name": "r²SCAN", "program": "our DFT code", "known_error": "On alloys and other crystals with few anions or none in our tests, it missed measured formation enthalpies by 0.05 eV per atom and volumes by 1.5% on average. Its competing phases and elements may have used one too. Put on one zero, their energies agreed within 0.13 meV per atom in nine of ten, but about one magnetic run in fifty ended in another state."}, "notes": ["A learned potential took the relaxation's first steps, and DFT finished it. No distortion of lower symmetry was looked for, except any that an order of spins or orbitals brings, so the crystal may be unstable against one.", "The values with spin–orbit coupling rest on a further run, with no atom moved and the spins started along c. All the others leave it out. In our tests on six compounds, our DFT code and VASP differed by 0.01 eV per atom on average in the coupling's effect on the formation energy.", "The hull is built from a list of measured and predicted phases of these elements, in the same method. Most of those were relaxed by a learned potential and then loosely by DFT, which in a few left the potential's cell as it was.", "In our tests the cohesive energies of 22 transition metals missed by 0.4 eV per atom on average, and a compound carries its elements' errors in proportion.", "The states at the Fermi level are averaged over about 0.1 eV.", "The formation energy is relative to ferromagnetic hcp Gd, fcc Au and grey Sn.", "r²SCAN puts grey tin, the reference for Sn, about 0.1 eV per atom too far below white tin, the metal (against the real difference in Mehl et al., arXiv:2010.07168). So a metal's formation energy can be about 0.1 eV too high for each Sn atom, as our fit to measured intermetallics also finds, with a wide scatter. That changes its energy above the hull only where elemental Sn is a competing phase.", "r²SCAN can choose the wrong magnetic order in a metal."], "caution": "Some of these results are doubtful; see the notes after them.", "values": {"formation_energy_eV_per_atom": -0.865, "energy_above_hull_meV_per_atom": 35, "cohesive_energy_eV_per_atom": 4.49, "band_gap_eV": 0.0, "states_at_fermi_level_per_eV_per_atom": 0.41, "unenhanced_sommerfeld_coefficient_mJ_per_K2_per_mol_of_atoms": 0.96, "density_g_per_cm3": 11.44, "volume_Å3_per_atom": 24.01, "magnetic_order": "antiferromagnetic", "kind_of_order_is_decided_in_this_method": true, "net_moment_μB_per_formula_unit": 0.0, "formation_energy_with_spin_orbit_eV_per_atom": -0.887, "band_gap_with_spin_orbit_eV": 0.0, "states_at_fermi_level_with_spin_orbit_per_eV_per_atom": 0.39, "dimensions_of_bonding": 3, "is_polar": false, "nearest_neighbours_Å": {"Au–Au": 2.83, "Gd–Au": 2.96, "Au–Sn": 3.12}, "neighbours": {"Gd": "6 Au (2 at 2.96 and 4 at 3.06 Å) and 4 Sn at 3.50 Å", "Au": "1 Au at 2.83 Å, 6 Gd (2 at 2.96 and 4 at 3.06 Å) and 2 Sn at 3.12 Å", "Sn": "4 Au at 3.12 Å and 8 Gd at 3.50 Å"}, "shortest_distances_of_other_pairs_Å": {"Gd–Gd": 3.83, "Sn–Sn": 3.83}, "lowest_mixture_of_other_formulas": [{"formula": "GdAuSn", "space_group": "F-43m", "share_of_atoms": 0.6, "formation_energy_eV_per_atom": -0.912, "structure_is_from": "the Materials Project"}, {"formula": "GdAu", "space_group": "Cmcm", "share_of_atoms": 0.4, "formation_energy_eV_per_atom": -0.883, "structure_is_by_analogy": true}], "energy_above_that_mixture_meV_per_atom": 35}, "structure": {"cell": {"a": 7.917, "c": 3.83}, "sites": [["Gd", "4g", 0.1717, 0.6717, 0], ["Au", "4h", 0.3736, 0.8736, 0.5], ["Sn", "2b", 0, 0, 0.5]], "relaxed_in": "r²SCAN", "before_relaxation": {"source": "a calculated one from the Materials Project", "space_group": "P4/mbm", "cell": {"a": 7.958, "c": 3.794}, "sites": [["Gd", "4g", 0.1719, 0.6719, 0], ["Au", "4h", 0.3739, 0.8739, 0.5], ["Sn", "2b", 0, 0, 0.5]]}}, "notes_on_the_results": {"notes": ["Another structure of this formula, one built by analogy with a form of Dy₂Au₂Sn, in space group P4_2/mnm, lies 3 meV per atom above the crystal, which counts as a tie, and has nearly the same volume.", "The relaxed crystal is itself among the listed phases, one from the Materials Project, and the Materials Project or the COD lists a sample in its space group.", "In its magnetic order, a distortion shifts atoms by up to 0.01 Å, which is averaged out in the structure that is given."]}, "run_times": {"relaxation_and_ground_state": ["Our DFT code, r²SCAN single point, 6 runs (10 atoms, spin-polarised): from 15 s (32 k-points) to 45 s (180 k-points, light settings) on 4 vCPUs (AMD EPYC), summing to 2.8 min.", "Our DFT code, r²SCAN single point, 11 runs (spin-polarised): from 14 s (20 atoms, 90 k-points, light settings) to 41 s (20 atoms, 256 k-points) on 16 vCPUs (AMD EPYC), summing to 4.1 min.", "Our DFT code, r²SCAN relaxation, 2 runs (spin-polarised): 18 s (10 atoms, 160 k-points, 5 steps) and 74 s (20 atoms, 256 k-points, 4 steps) on 16 vCPUs (AMD EPYC).", "Our DFT code, r²SCAN single point with band energies (20 atoms, 256 k-points, bands at 91 k-points, spin-polarised): 91 s on 16 vCPUs (AMD EPYC).", "Our DFT code, r²SCAN single point with density of states (20 atoms, 45 k-points, 360-point k-mesh for the density of states, spin-polarised): 37 s on 16 vCPUs (AMD EPYC).", "Our DFT code, r²SCAN+SOC single point with density of states (20 atoms, 45 k-points, 360-point k-mesh for the density of states): 21 min on 16 vCPUs (AMD EPYC).", "Together these used 7.8 vCPU-hours."]}}